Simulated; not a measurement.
{"formula": "KMgAuTe2", "space_group": "Cmme", "property": "relaxed structure and formation energy", "method": {"name": "r²SCAN+rVV10", "program": "our DFT code"}, "notes": ["A learned potential took the relaxation's first steps, and DFT finished it. No distortion of lower symmetry was looked for, except any that an order of spins or orbitals brings, so the crystal may be unstable against one.", "The values with spin–orbit coupling rest on a further run, with no atom moved. All the others leave it out. In our tests on six compounds, our DFT code and VASP differed by 0.01 eV per atom on average in the coupling's effect on the formation energy.", "The hull is built from a list of measured and predicted phases of these elements, in the same method. Most of those were relaxed by a learned potential and then loosely by DFT, which in a few left the potential's cell as it was.", "In our tests the cohesive energies of 22 transition metals missed by 0.4 eV per atom on average, and a compound carries its elements' errors in proportion.", "The formation energy is relative to bcc K, hcp Mg, fcc Au and trigonal Te.", "Our list of phases has no other structure of this formula, so none was compared.", "The gap in r²SCAN+rVV10 is typically 20 to 30% too narrow, by our tests.", "With spin–orbit coupling a gap in r²SCAN+rVV10 is usually too narrow, so it needn't be nearer the real one than the gap without."], "values": {"formation_energy_eV_per_atom": -0.812, "energy_above_hull_meV_per_atom": 37, "cohesive_energy_eV_per_atom": 3.12, "band_gap_eV": 2.22, "gap_is_direct": false, "least_direct_gap_eV": 2.25, "density_g_per_cm3": 5.33, "volume_Å3_per_atom": 32.11, "magnetic_order": "none", "formation_energy_with_spin_orbit_eV_per_atom": -0.795, "band_gap_with_spin_orbit_eV": 2.03, "least_direct_gap_with_spin_orbit_eV": 2.11, "dimensions_of_bonding": 3, "is_polar": false, "nearest_neighbours_Å": {"Au–Te": 2.58, "Mg–Te": 2.83, "K–Te": 3.69}, "neighbours": {"K": "8 Te (2 at 3.69, 2 at 3.76 and 4 at 3.89 Å) [KTe₈ cube]", "Mg": "4 Te at 2.83 Å [MgTe₄ tetrahedron, angles 99 to 123°]", "Au": "2 Te at 2.58 Å (180° apart) and 2 Au at 3.33 Å", "Te": "1 Au at 2.58 Å, 2 Mg at 2.83 Å and 4 K (1 at 3.69, 1 at 3.76 and 2 at 3.89 Å)"}, "shortest_distances_of_other_pairs_Å": {"Mg–Mg": 3.33, "Mg–Au": 3.58}, "lowest_mixture_of_other_formulas": [{"formula": "KAuTe", "space_group": "P6_3/mmc", "share_of_atoms": 0.6, "formation_energy_eV_per_atom": -0.73, "structure_is_from": "the Materials Project"}, {"formula": "MgTe", "space_group": "P6_3mc", "share_of_atoms": 0.4, "formation_energy_eV_per_atom": -1.029, "structure_is_from": "the Materials Project"}], "energy_above_that_mixture_meV_per_atom": 37}, "structure": {"cell": {"a": 6.665, "b": 15.199, "c": 6.339}, "sites": [["K", "4g", 0, 0.25, 0.2796], ["Mg", "4a", 0.25, 0, 0], ["Au", "4d", 0, 0, 0.5], ["Te", "8m", 0, 0.1212, 0.7858]], "relaxed_in": "r²SCAN+rVV10", "before_relaxation": {"source": "a calculated one from the Alexandria database", "space_group": "Cmme", "cell": {"a": 6.879, "b": 15.274, "c": 6.465}, "sites": [["K", "4g", 0, 0.25, 0.2811], ["Mg", "4a", 0.25, 0, 0], ["Au", "4d", 0, 0, 0.5], ["Te", "8m", 0, 0.1197, 0.7886]]}}, "notes_on_the_results": {"notes": ["Through its 4 Te, Mg shares edges with 2 Mg. That count leaves out K and Au.", "No moments survive from a start with parallel spins.", "The band gap is indirect, from Γ to a point near k = (0, 0, 0.08). At their nearest, the two edges' k-points lie 0.08 Å⁻¹ apart. The least direct gap lies at Γ. Here k is in the reciprocal axes of the conventional cell."], "on_the_method": {"known_error": "On compounds with a large volume per atom in our tests, it missed measured formation enthalpies by 0.06 eV per atom and volumes by 1.7% on average. Its competing phases and elements may have used any of our builds. Put on one zero, their energies agreed within 0.13 meV per atom in nine of ten, but about one magnetic run in fifty ended in another state."}}, "run_times": {"relaxation_and_ground_state": ["The learned potential PET-MAD, first guess at the structure, which DFT may not use (10 atoms): 11 s on 4 vCPUs (AMD EPYC).", "Our DFT code, r²SCAN+rVV10 single point, 3 runs (10 atoms): from 9 s (3×3×3 k-mesh) to 23 s (36 k-points, spin-polarised) on 4 vCPUs (Intel Xeon), summing to 49 s.", "Our DFT code, r²SCAN+rVV10 relaxation (10 atoms, 36 k-points, 5 steps): 28 s on 4 vCPUs (Intel Xeon).", "Our DFT code, r²SCAN+rVV10 single point with band energies (10 atoms, 36 k-points, bands at 51 k-points): 13 s on 16 vCPUs (Intel Xeon).", "Our DFT code, r²SCAN+rVV10 single point with band energies, 2 runs (10 atoms, 36 k-points): 13 s (bands at 7 k-points) and 25 s (bands at 25 k-points) on 4 vCPUs (Intel Xeon).", "Our DFT code, r²SCAN+rVV10+SOC single point with band energies, 2 runs (10 atoms, 3×3×3 k-mesh): 7 s (bands at 11 k-points) and 21 s (with a search for the band edges over many further k-points) on 16 vCPUs.", "Together these used 19 vCPU-minutes."]}}